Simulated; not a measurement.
{"formula": "Mo2IrPt", "space_group": "Pmm2", "property": "Mössbauer parameters", "of": {"nucleus": "193Ir"}, "method": {"name": "r²SCAN", "program": "dft", "known_error": "These runs use's own PAW data, which differ from the ground state's."}, "notes": ["Spin–orbit coupling is left out, which can move the gradients at and beside Ir and Pt. In our tests it moved some heavy elements' by next to nothing, and Bi's in Bi₂Se₃ by over half.", "Where the asymmetry is near 1, the signs and Vzz's axis say little."], "values": {"sites": {"Ir": {"isomer_shift_mm_per_s": 0.98, "quadrupole_splitting_mm_per_s": 0.42, "Vzz_1e21_V_per_m2": 2.44, "asymmetry": 0.81, "Vzz_axis": "along c"}}}, "structure": {"cell": {"a": 2.745, "b": 4.448, "c": 4.881}, "sites": [["Mo", "1a", 0, 0, 0], ["Mo", "1b", 0, 0.5, 0.3342], ["Ir", "1c", 0.5, 0, 0.4954], ["Pt", "1d", 0.5, 0.5, 0.8357]], "relaxed_in": "r²SCAN", "starting_structure": "a calculated one from the Open Quantum Materials Database"}, "ground_state": {"method": "r²SCAN", "program": "dft", "energy_above_hull_meV_per_atom": 0, "magnetic_order": "none"}, "notes_on_the_results": {"notes": ["The parameters are for atoms at rest. Velocities are for the γ ray of 73 keV. The splitting has the sign of eQVzz, for the ground level's tabulated quadrupole moment Q of +751 mb (Stone, IAEA, INDC(NDS)-0833, 2021).", "By Löwdin's projections in the DFT code, Ir's d orbitals hold 7.86 electrons, and dxy + dx²−y² − (dxz + dyz)/2 − dz² is −0.02, with z along the axis of Vzz. These counts move charge from anions to cations, so they compare only between sites with like neighbours, and to about 0.03 electron. A positive imbalance makes Vzz more positive, but uneven p orbitals, which aren't counted, often outweigh it.", "The isomer shift is against Ir metal, from the density at the nucleus by a straight line that is fitted to the measured shifts of 7 sites. So few sites make the known error itself unsure, and five of them are complex ions, which we calculated in salts of our own choice."]}, "run_times": {"this_property": ["r²SCAN single point with electric field gradients (4 atoms, 16,704 k-points): 90 s on 16 vCPUs (Intel Xeon).", "r²SCAN single point with electric field gradients on a coarser k-mesh as a check (4 atoms, 6,552 k-points): 3.3 min on 4 vCPUs (Intel Xeon).", "r²SCAN single point (4 atoms, 3,520 k-points): 52 s on 4 vCPUs (AMD EPYC).", "Together these used 41 vCPU-minutes."]}}